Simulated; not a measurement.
{"formula": "MnGa2TeO8", "space_group": "Cmmm", "property": "dielectric response", "method": {"name": "r²SCAN+U (U = 1.7 eV on Mn) finite displacements for the vibrations and the Born charges, by forces and Berry phases, and HSE06 perturbation theory for the electronic permittivity, at 0 K, in its magnetic order and averaged over that order's domains", "program": "dft", "known_error": "In our tests of this method on magnetic insulators in which HSE06 gave a value, most of them with a U, the electronic permittivity was typically 5% from the measured one (12 crystals, whose mean errors reached 10%), and the static one typically 7% (15, many measured at room temperature, whose mean errors reached 21%)."}, "notes": ["Perturbation theory here doesn't take r²SCAN with spin, so the electronic permittivity is HSE06's, on the same structure.", "The indices and the reflectance, at normal incidence, hold well below the gap and above the vibrations, and the polarisability is by Clausius and Mossotti's relation. A single permittivity is a mean over directions, and the single index and the reflectance follow from the mean electronic permittivity. The principal indices are listed lowest first, and the birefringence is their spread.", "Tensors have x along a and y in the plane of a and b, and a Born tensor is that of the atom at its site's listed position, with a row for each direction of the field. An element's sites are numbered in the structure's order.", "The listed frequencies are harmonic, at Γ and transverse, with each degenerate set given once. Stability away from Γ wasn't calculated.", "The values leave out spin–orbit coupling.", "The remaining notes are on the crystal's structure and ground state.", "In our tests on oxides, the gap in r²SCAN with a U missed measured ones by 0.5 eV on average, and was about as often too wide as too narrow.", "r²SCAN+U can choose the wrong magnetic order, or give one to a crystal that really has none."], "values": {"static_permittivity": 15.1, "electronic_permittivity": 4.82, "ionic_permittivity": 10.3, "refractive_index": 2.2, "principal_refractive_indices": [1.98, 2.28, 2.314], "birefringence": 0.334, "reflectance_below_the_gap": 0.14, "electronic_polarisability_Å3_per_formula_unit": 16.4, "static_permittivity_tensor": [[15.3, 0, 0], [0, 16.1, 0], [0, 0, 13.8]], "electronic_permittivity_tensor": [[5.2, 0, 0], [0, 3.92, 0], [0, 0, 5.35]], "born_charges_e": [{"site": "Mn", "mean": 4.21, "tensor": [[5.27, 0, 0], [0, 2.29, 0], [0, 0, 5.07]]}, {"site": "Ga", "mean": 3.8, "tensor": [[4.0, 0, 0], [0, 4.06, 0], [0, 0, 3.34]]}, {"site": "Te", "mean": 5.38, "tensor": [[5.51, 0, 0], [0, 3.24, 0], [0, 0, 7.39]]}, {"site": "O1", "mean": -2.35, "tensor": [[-4.29, 0, 0], [0, -1.15, 0], [0, 0, -1.59]]}, {"site": "O2", "mean": -2.24, "tensor": [[-3.0, 0, 0], [0, -1.33, 0], [0, 0, -2.39]]}, {"site": "O3", "mean": -2.0, "tensor": [[-1.05, 0, 0], [0, -2.17, -0.18], [0, -0.52, -2.79]]}], "infrared_active_frequencies_cm-1": [192, 194, 208, 254, 279, 293, 331, 412, 421, 451, 519, 544, 560, 630, 633, 644, 719], "permittivity_that_each_adds": [0.1, 2.27, 1.22, 0.13, 1.39, 0.0, 0.23, 0.01, 0.32, 2.64, 0.97, 0.08, 0.02, 0.03, 0.55, 0.27, 0.02], "other_optical_frequencies_cm-1": [136, 142, 172, 299, 311, 332, 341, 415, 462, 490, 595, 602, 604, 680, 755, 797], "highest_polar_longitudinal_frequency_cm-1": 825}, "structure": {"cell": {"a": 6.274, "b": 6.585, "c": 5.929}, "sites": [["Mn", "2a", 0, 0, 0], ["Ga", "4l", 0, 0.5, 0.2403], ["Te", "2d", 0, 0, 0.5], ["O", "4g", 0.2985, 0, 0], ["O", "4h", 0.3054, 0, 0.5], ["O", "8n", 0, 0.1883, 0.2505]], "relaxed_in": "r²SCAN+U (U = 1.7 eV on Mn)", "starting_structure": "a calculated one from the Alexandria database"}, "ground_state": {"method": "r²SCAN+U", "program": "dft", "energy_above_hull_meV_per_atom": 32, "magnetic_order": "antiferromagnetic"}, "notes_on_the_results": {"notes": ["Of the 10.3 that the ions add to the mean permittivity, 2.64 comes from the vibration at 451 cm⁻¹ (kinetic energy 76% O), 2.27 from that at 194 cm⁻¹ (57% Ga, 29% Te and 12% O) and 1.39 from that at 279 cm⁻¹ (55% O and 30% Ga). The lowest vibration that adds 0.1 or more is at 192 cm⁻¹ (50% Ga, 30% Te and 11% Mn), and adds 0.10. The polar vibrations' mean frequency, weighted by what each adds and taken over inverse squares, is 277 cm⁻¹.", "The lowest optical vibration's kinetic energy is 100% O, and the highest one's 100% O.", "The structure's symmetry forbids piezoelectricity.", "For comparison, the crystal was relaxed again and calculated wholly in PBEsol, with a U of 3.9 eV on Mn. Its volume there is 0.8% larger. Its gap on the k-mesh is then 1.17 eV. That gives a mean electronic permittivity of 6.01 and a static one of 16.7, with the lowest vibration at 120 cm⁻¹. That relaxation, and any run in PBEsol with phonons or Berry phases, count in this record's times, but not in its values."]}, "run_times": {"this_property": ["r²SCAN+U finite-difference Γ-point phonons with their ground state (24 atoms, 72 k-points, spin-polarised): 3.3 min on 16 vCPUs (AMD EPYC).", "r²SCAN+U single point with Berry-phase polarisation, 22 runs (24 atoms, 112 k-points, spin-polarised): 18 to 60 s each on 16 vCPUs, summing to 14 min.", "HSE06 single point (24 atoms, 16 k-points, spin-polarised): 34 s on 16 vCPUs (Intel Xeon).", "HSE06 DFPT permittivity and Born charges with their ground state (24 atoms, 16 k-points, further k-points of its own for the field's response, spin-polarised): 10 min on 16 vCPUs (AMD EPYC).", "PBEsol+U single point (24 atoms, 45 k-points, spin-polarised): 13 s on 4 vCPUs (AMD EPYC).", "PBEsol+U single point (24 atoms, 144 k-points, spin-polarised): 13 s on 16 vCPUs (AMD EPYC).", "PBEsol+U relaxation (24 atoms, 45 k-points, spin-polarised, 7 steps): 14 s on 16 vCPUs (AMD EPYC).", "PBEsol+U single point with band energies, 3 runs (24 atoms, 144 k-points, spin-polarised): from 10 s (bands at 10 k-points) to 25 s (bands at 96 k-points) on 16 vCPUs (AMD EPYC), summing to 46 s.", "PBEsol+U DFPT Γ-point phonons, permittivity and Born charges with their ground state (24 atoms, 120 k-points, further k-points of its own for the field's response, spin-polarised): 3.6 min on 16 vCPUs (AMD EPYC).", "Together these used 8.7 vCPU-hours."]}}